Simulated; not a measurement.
{"formula": "Ca2Pt4Zn3Ge", "space_group": "P-4m2", "property": "orbital make-up of the electronic states", "method": {"name": "r²SCAN, with Löwdin's projections of the states", "program": "our DFT code", "known_error": "In our tests on 61 crystals, our DFT code and VASP agreed within 0.05 eV on a centre and 1 point on a share nine times in ten, but another choice of orbitals often changes a share by 10 to 60% of itself, and typically moves a centre by 0.1 eV, or by 0.3 for an early metal's d and 0.7 for a metal's p."}, "notes": ["Our DFT code projects the states on free atoms' orbitals, made orthogonal by Löwdin's method, and our own script averages over energy, so counts and shares are approximate.", "A shell's centre is the mean energy of the middle 80% of its filled states, over all its element's atoms, and its marks are the means around their 10% and 90% points. Its count includes its share of the bonds, so a formally empty shell has one too.", "In our tests against measurement (in arXiv:1505.05245 and arXiv:2007.11150), r²SCAN put the d states of Zn and Cd 1.6 to 3.2 eV too high.", "Energies are from the Fermi level, and states are counted down to −12 eV, or −17 for Zn 3d, Ge 4s and Ge 4p. A shell may have gaps between its marks, so its centre is a mean and needn't be a level. Weight in a distant band can pull a mark far out, and the centre too.", "Densities of states are of both spins, and are converged to about 5%, except beside narrow peaks and in dips. Those at the Fermi level are averaged over about 0.1 eV, so beside a steep edge they take in its tail.", "The empty d shell of Ca is projected on for the shares, and not for the counts.", "The d shell of Ca is wide enough to take in part of the neighbours' states, so its weight at the Fermi level can be too high.", "These states are calculated without spin–orbit coupling, which would split Pt 5d."], "caution": "Some of these results are doubtful; see the notes after them.", "values": {"filled_shells": {"Pt 5d": {"electrons_per_atom": 9.3, "centre_eV": -3.35, "lower_mark_eV": -5.5, "upper_mark_eV": -1.8}, "Zn 3d": {"electrons_per_atom": 10.0, "centre_eV": -7.3, "lower_mark_eV": -7.6, "upper_mark_eV": -6.4}, "Ge 4s": {"electrons_per_atom": 1.6, "centre_eV": -9.04, "lower_mark_eV": -10.8, "upper_mark_eV": -2.1}, "Ge 4p": {"electrons_per_atom": 3.2, "centre_eV": -3.96, "lower_mark_eV": -7.0, "upper_mark_eV": -0.5}}, "states_at_the_fermi_level_per_eV_per_atom": 0.34, "mean_states_per_eV_per_atom_in_ranges_from_the_fermi_level": {"−1.5 to 0 eV": 0.34, "−0.3 to 0 eV": 0.39, "0 to 0.3 eV": 0.37, "0 to 1.5 eV": 0.39}, "shares_at_the_fermi_level_percent": {"Pt 5d": 24, "Ge 4p": 20, "Ca 3d": 15, "Ge 4s": 2, "Zn 3d": 1, "the rest": 40}, "states_at_the_fermi_level_per_eV_per_atom_of_its_element": {"Ca 3d": 0.25, "Pt 5d": 0.2, "Zn 3d": 0.01, "Ge 4s": 0.052, "Ge 4p": 0.67}}, "structure": {"cell": {"a": 4.216, "c": 10.419}, "sites": [["Ca", "2g", 0, 0.5, 0.2391], ["Pt", "1a", 0, 0, 0], ["Pt", "1b", 0.5, 0.5, 0], ["Pt", "2g", 0, 0.5, 0.6295], ["Zn", "1c", 0.5, 0.5, 0.5], ["Zn", "2g", 0, 0.5, 0.8667], ["Ge", "1d", 0, 0, 0.5]], "relaxed_in": "r²SCAN", "starting_structure": "a calculated one from the Alexandria database"}, "ground_state": {"method": "r²SCAN", "program": "our DFT code", "energy_above_hull_meV_per_atom": 50, "magnetic_order": "none"}, "notes_on_the_results": {"notes": ["Within 1.5 eV of the Fermi level the density of states, per eV and atom and averaged over about 0.1 eV, is highest (0.49) at +1.05 eV. Within 1.5 eV of the Fermi level it is lowest (0.22) at −0.65 eV.", "The rest of the states lies in shells that aren't named, such as most elements' outer s, or in no orbital, as between the atoms. At the Fermi level it is so large that the named shells are a poor description. Most metals' empty p shells aren't projected on, so their neighbours' counts and shares take in part of that weight."]}, "run_times": {"this_property": ["Our DFT code, r²SCAN single point with density of states, 2 runs (10 atoms, 324 k-points, 1,792-point k-mesh for the density of states): 34 to 36 s each on 16 vCPUs (AMD EPYC).", "Of these, the runs added for the analysis of the shells (methods run: r²SCAN) used 9.6 vCPU-minutes.", "Of these, the runs added for the analysis of the Fermi level (methods run: r²SCAN) used 9.1 vCPU-minutes.", "A calculation may also rest on runs that weren't added for it."]}}